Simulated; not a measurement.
{"formula": "OsCl2F2", "space_group": "Cmmm", "property": "refractive index and optical absorption", "method": {"name": "r²SCAN+rVV10 by independent particles, moved to HSE06's gap, without excitons, local fields, phonons or spin–orbit coupling", "program": "dft", "known_error": "We have no test on magnets, and in our tests on 54 other crystals with direct gaps over 1.2 eV, it missed the refractive index measured below the gap by 3% on average."}, "notes": ["In a magnet one shift for all transitions is crude, and those within an ion's own shell, which colour many such crystals, are missing. Local fields would lower the index and the absorption most for light polarised perpendicular to its chains. If p, d or f levels of Os form a band edge, spin–orbit coupling mixes them, which can brighten a weak or forbidden transition, though not one that parity forbids, and can shrink the spread between polarisations.", "Spin–orbit coupling, which is left out, may change the gap and this spectrum.", "The onsets share the error of HSE06's gap. In our one test on a magnet of a 4d or 5d metal HSE06's gap was about 2 eV wider than the measured one, and in 44 magnetic insulators of 3d metals it missed by 0.7 eV on average.", "The remaining notes are on the crystal's structure and ground state.", "Without a U, the gap in r²SCAN+rVV10 of a compound with moments on an open d shell can be several times too narrow.", "The magnetic orders were compared without spin–orbit coupling, which is strong on Os, and can change which is lowest.", "r²SCAN+rVV10 can choose the wrong magnetic order, or give one to a crystal that really has none."], "caution": "The crystal's structure or ground state is in some doubt; see the notes after the results.", "values": {"refractive_index_at_long_wavelengths": 2.09, "electronic_permittivity": 4.36, "refractive_index_at_589_nm": 2.19, "refractive_index_at_589_nm_by_polarisation": {"along a": 1.99, "along b": 2.09, "along c": 2.47}, "birefringence_at_long_wavelengths": 0.391, "birefringence_at_589_nm": 0.473, "abbe_number": 10, "onset_of_direct_absorption_at_1_per_μm_eV": 2.83, "onset_above_band_gap_eV": 0.19, "onset_of_direct_absorption_at_10_per_μm_eV": 3.11, "direct_absorption_at_589_nm_per_μm": 0, "efficiency_of_an_ideal_solar_cell_0.5_μm_thick_by_direct_absorption_percent": 6.0}, "structure": {"cell": {"a": 7.301, "b": 6.735, "c": 3.548}, "sites": [["Os", "2a", 0, 0, 0], ["Cl", "4j", 0, 0.2304, 0.5], ["F", "4g", 0.2583, 0, 0]], "relaxed_in": "r²SCAN+rVV10", "starting_structure": "a calculated one, made by putting other elements into a structure from the Materials Project or the Crystallography Open Database and relaxing it with the learned potential PET-OMat"}, "ground_state": {"method": "r²SCAN+rVV10", "program": "dft", "energy_above_hull_meV_per_atom": 0, "magnetic_order": "antiferromagnetic"}, "notes_on_the_results": {"notes": ["Every transition is moved up by 1.28 eV, which makes the least direct gap 2.79 eV, as in HSE06. The band gap in HSE06 is 2.65 eV, and without phonons nothing is absorbed between the two.", "The transition across r²SCAN+rVV10's least direct gap is weak: its Kane energy 2|p|²/m is 0.11 eV, as a mean over polarisations (0.00 along a, 0.34 along b and 0.00 along c). The first transition at that point whose mean Kane energy is 1 eV or more lies 2.83 eV higher.", "Some polarisation reaches 1 per μm at 2.79 eV, and at 2.99 eV all of them do, a spread of 0.19 eV. By axis, it is first reached at 2.99 eV along a, 2.79 eV along b and 2.92 eV along c.", "Up to 10 eV, the mean ε₂, smoothed by 0.1 eV, has 6 peaks, of which the lowest in energy and the most prominent are 4.0 at 3.2 eV, 4.7 at 5.6 eV, 7.3 at 6.3 eV and 3.9 at 8.6 eV.", "Sunlight (AM1.5G) offers 4.5 mA/cm² above the band gap of 2.65 eV, of which a film 500 nm thick on a mirror, with no reflection at its front, absorbs 2.8 by direct transitions. With only the radiative loss of a perfect absorber with that gap, a film's efficiency would be 6.0%.", "The remaining notes are on the crystal's structure and ground state.", "The crystal's relaxation moved far from the starting structure.", "By the formula's charges, its Os has four 5d electrons, and in an octahedron spin–orbit coupling usually leaves such an ion with no moment (J = 0). So the real crystal may well have no moments on Os, and no order of them. In our tests K₂OsBr₆ and Ba₂YIrO₆ kept their moments even with the coupling, though both are really non-magnetic (Warzanowski et al., doi:10.1103/PhysRevB.108.125120, 2023; and Hammerath et al., arXiv:1707.06027, 2017)."]}, "run_times": {"this_property": ["HSE06 single point with band energies (10 atoms, 45 k-points, bands at 6 k-points, spin-polarised): 16 s on 16 vCPUs (AMD EPYC).", "r²SCAN+rVV10 single point with independent-particle optics (10 atoms, 216 k-points, 90 bands, k·p interpolation between the k-points, spin-polarised): 36 s on 16 vCPUs (AMD EPYC).", "r²SCAN+rVV10 single point with independent-particle optics (10 atoms, 216 k-points, 1 k-point for the optics, 26 empty bands, spin-polarised): 12 s on 16 vCPUs (AMD EPYC).", "Together these used 17 vCPU-minutes."]}}